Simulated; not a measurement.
{"property": "core-level binding energies and their shifts (XPS)", "surface": "amorphous HfO₂ with 6.7 OH per nm²", "species": "AlMe2(OiPr) (isopropoxodimethylaluminium), adsorbed whole. Its O is bonded to 1 Hf of the surface; its Al is bonded to 1 O of the surface.", "structure_from": "r²SCAN+rVV10 in our DFT code relaxed it, after a search with a learned potential. It's the lowest structure found in which the adsorbate stays whole, and its reactions, which may lead lower, weren't searched for. In that functional it lies at -2.68 eV from the clean slab and the free adsorbate.", "series": ["Core levels after adsorption of compounds of Al on amorphous HfO₂ with 6.7 OH per nm², changing the ligands", "Core levels after adsorption of AlMe2(OiPr) on hydroxylated amorphous oxides, changing the oxide", "Core levels after adsorption of AlMe2(OiPr) on hydroxylated HfO₂, changing its form and face"], "slab": "The slab was cut from a glass that the learned potential PET-MAD-S 1.6 quenched from the melt, and that r²SCAN+rVV10 relaxed to zero stress. Its lower part is held, and carries three split water molecules. That potential placed the water, and annealed the slab, and r²SCAN+rVV10 then chose among several forms. Here its cell has 64 O, 28 Hf, 27 H, Al and 5 C in all, on 1.19 nm², which makes 0.84 of the added species per nm². This is one patch of 1.2 nm² of one glass, whose sites differ from each other and from other patches'.", "definition": "A binding energy is the energy that takes one electron out of that atom's core shell, with the other electrons relaxed and the nuclei held, as in the main line of an X-ray photoelectron spectrum (XPS). It counts from the clean face's vacuum level, with the substrate's own lines held where they are on the clean face, as spectra are aligned in practice. A measured spectrum counts from the sample's Fermi level, and so lies several eV lower, so it's the distances between the lines here, the substrate's included, that compare with one. A shift is this line less the other, so that a positive one is a higher binding energy. Its initial-state part is the change in the depth of the shell's Kohn–Sham level without a hole, and its final-state part is the rest, which is negative where the hole is better screened. Satellites, multiplets and vibrations are left out.", "method": "Plane-wave PAW DFT in VASP 6.6.1, in r²SCAN, HSE06 and PBEsol, all on that one structure, with a cutoff of 450 eV, real-space projectors, Gaussian smearing of 0.05 eV, the Γ point, and the Coulomb kernel cut off across the vacuum. The PAW files are O, Hf_sv_GW, H, Al_GW and C. Each energy is the difference of two self-consistent total energies, with and without the hole (ΔSCF). The hole is spherical and has no spin, and the rest of the core is frozen. The runs have no spin. The electron leaves the slab. Our own classical correction turns the thin slab, with a hole in every cell, into a thick solid with one hole. It treats the hole as a charge in a layered dielectric (after Komsa and Pasquarello, Phys. Rev. Lett. 110, 095505, 2013), whose permittivity is the slab's own answer to a field in r²SCAN. With a hole the bands' fillings are held, with few or no empty bands, so VASP's warnings of too few bands and of their order are expected. The energy is minimised until a step gains under 3 meV, or for at most 16 steps (twice, if those still gain over 30), in PBEsol from the ground state's orbitals, and then in each other functional from the last one's. That aims at the state which grows out of the ground state, though where the hole pulls an empty level down, electrons can drift into it. Charges are Bader's, from critic2, and count the hole's own. They're only a rough guide to a shift, since a hole makes its atom's basin swell, and the border between two atoms of one element moves easily. So a species' gain of Bader electrons overstates what the hole draws from the slab, most of all where its atom is bonded to the surface. A bond here is a distance within about 0.4 Å of the sum of two covalent radii.", "scale": "The calculation gives only differences, so each functional is made to match one measured line of each element, which no shift depends on: Al 2p3/2 at 72.7 eV from the Fermi level in aluminium (as given by Preobrajenski et al., 2021), with HSE06 made to match r²SCAN on AlCl3 gas instead; O 1s at 539.9 eV in H2O gas (as given by Ozaki et al., 2016); C 1s at 290.84 eV in CH4 gas (as given by Wang and Chong, 2025); Hf 4f7/2 at 14.2 eV from the Fermi level in hafnium (as given by the X-Ray Data Booklet), with HSE06 made to match r²SCAN on HfCl4 gas instead. ", "known_errors": "Our lab check was on OH, water and small molecules on oxides, half of them on TiO₂. r²SCAN missed 14 measured shifts between two lines of one element in one sample by 0.30 eV on average, or 11% of their mean size (HSE06 by 0.31 eV and PBEsol by 0.29 eV), and by 1.1 at most, and had the right sign in 14 of the 14 of 0.2 eV or more. It missed 4 distances between lines of unlike elements by 0.34 eV on average, or 0.16% (HSE06 by 0.26 eV and PBEsol by 0.53 eV), and by 0.5 at most. That met our own marks. It had no case like this one, with such a species on this sort of substrate, so these values' errors may be larger. A transition metal's own line in a compound is less sure: r²SCAN missed 6 measured shifts of Ti, Cr, Fe and Co between gases by 0.45 eV on average, or 18% (HSE06 by 0.30 eV). The scale of Al and Hf is set in a metallic crystal, and carries over to other materials less well. On such scales r²SCAN's binding energies of gases were off from measurements by -0.1 to +0.1 eV for Sn, -1.2 to -0.3 eV for Ti, -1.1 to -0.3 eV for Cr, +0.3 to +0.4 eV for Fe and +0.2 to +0.9 eV for Co (at most 0.3%), and no other element was tested. A distance between such a line and another element's has that error too, and shifts between like compounds should be surer. On the molecules by which we chose the PAW files, r²SCAN's shifts differed on average from those of all-electron PySCF, whose whole core relaxes, by 0.15 eV for Al (6%; 6 molecules; 0.09 eV in the final-state part alone), 0.03 eV for O (2%; 8 molecules; 0.05 eV in the final-state part alone), 0.05 eV for C (1%; 10 molecules; 0.03 eV in the final-state part alone) and 0.04 eV for Hf (2%; 3 molecules; 0.25 eV in the final-state part alone). In tests on a few insulators and semiconductors, a line moved by 0.03 eV on average and 0.16 at most with the holes twice as far apart, at the same coverage (21 holes, in PBEsol); by 0.03 eV on average and 0.10 at most with a thicker slab (9 holes, in PBEsol); by 0.01 eV on average and 0.08 at most with a finer k-mesh (15 holes, in PBEsol); by 0.03 eV on average and 0.13 at most with a cutoff of 600 eV and exact projectors (9 holes, in r²SCAN). Between our thin slabs of one compound, the distance of the substrate's own lines from each other varies by up to about 0.4 eV (0.7 in SrTiO₃). No shift of a surface species from a free molecule was checked against measurements, and such a one also has the error of the face's vacuum level. The lines are for this coverage, and include the field of the species in the other cells. In three PBEsol tests outside metals, a quarter of the coverage moved a line by 0.14 to 0.37 eV, or 14 to 27% of the species' change to the vacuum level. A line also depends on its structure: bonds 0.02 Å shorter moved one molecule's Hf 4f by 0.22 eV.", "substrate": {"about": "Its own lines are of a hole on one atom near the clean slab's middle, which is only 6 Å under its outermost atoms, moved by their initial-state shifts to the mean of that element's atoms there.", "binding_energy_eV": {"Hf 4f7/2": {"r²SCAN": 20.53, "HSE06": 20.5, "PBEsol": 20.19}, "O 1s": {"r²SCAN": 534.35, "HSE06": 534.35, "PBEsol": 534.51}}, "standard_deviation_of_those_atoms'_levels_in_r²SCAN_eV": {"Hf": 0.2, "O": 0.3}, "electronic_permittivity_in_the_slab's_middle_in_r²SCAN": 4.4, "change_of_the_vacuum_level_from_the_clean_face's_in_r²SCAN_eV": 0.17}, "lines": [{"line": "Al 2p3/2", "atom": "Al1", "which_is": "Al in AlMe2(OiPr), bonded to O and 2 C, and to O of the surface", "atoms_like_it_with_itself": 1, "bond_lengths_ang": {"O": [1.83], "C": [1.96, 1.96], "surface O": [1.86]}, "height_over_the_clean_face's_outermost_heavy_atom_ang": -1.1, "binding_energy_eV": {"r²SCAN": 77.43, "HSE06": 77.38, "PBEsol": 77.3}, "shifts": [{"from": "free AlMe2(OiPr)'s Al bonded to O and 2 C", "eV": {"r²SCAN": -2.01, "HSE06": -2.05, "PBEsol": -2.07}, "initial-state_part_in_r²SCAN_eV": -0.68, "final-state_part_in_r²SCAN_eV": -1.33}], "in_r²SCAN": {"bader_charge_without_and_with_the_hole_e": [2.36, 2.56], "species'_gain_of_bader_electrons_with_the_hole": 0.2, "correction_for_the_hole's_images_already_included_eV": 2.71}}, {"line": "O 1s", "atom": "O2", "which_is": "O in AlMe2(OiPr), bonded to C and Al, and to Hf of the surface", "atoms_like_it_with_itself": 1, "bond_lengths_ang": {"C": [1.43], "Al": [1.83], "surface Hf": [2.23]}, "height_over_the_clean_face's_outermost_heavy_atom_ang": -1.4, "binding_energy_eV": {"r²SCAN": 535.88, "HSE06": 535.87, "PBEsol": 535.94}, "shifts": [{"from": "the substrate's own line", "eV": {"r²SCAN": 1.53, "HSE06": 1.52, "PBEsol": 1.43}, "initial-state_part_in_r²SCAN_eV": 0.66, "final-state_part_in_r²SCAN_eV": 0.87}, {"from": "free AlMe2(OiPr)'s O bonded to C and Al", "eV": {"r²SCAN": -0.91, "HSE06": -0.88, "PBEsol": -0.98}, "initial-state_part_in_r²SCAN_eV": 0.4, "final-state_part_in_r²SCAN_eV": -1.31}], "in_r²SCAN": {"bader_charge_without_and_with_the_hole_e": [-1.37, -0.8], "species'_gain_of_bader_electrons_with_the_hole": 0.17, "correction_for_the_hole's_images_already_included_eV": 2.69}}, {"line": "C 1s", "atom": "C3", "which_is": "C in AlMe2(OiPr), bonded to H, O and 2 C", "atoms_like_it_with_itself": 1, "bond_lengths_ang": {"H": [1.09], "O": [1.43], "C": [1.52, 1.52]}, "height_over_the_clean_face's_outermost_heavy_atom_ang": -0.6, "binding_energy_eV": {"r²SCAN": 290.79, "HSE06": 290.86, "PBEsol": 290.75}, "shifts": [{"from": "free AlMe2(OiPr)'s C bonded to H, O and 2 C", "eV": {"r²SCAN": -1.11, "HSE06": -1.08, "PBEsol": -1.19}, "initial-state_part_in_r²SCAN_eV": 0.07, "final-state_part_in_r²SCAN_eV": -1.18}], "in_r²SCAN": {"bader_charge_without_and_with_the_hole_e": [0.57, -0.55], "species'_gain_of_bader_electrons_with_the_hole": 0.13, "correction_for_the_hole's_images_already_included_eV": 2.78}}, {"line": "C 1s", "atom": "C4", "which_is": "C in AlMe2(OiPr), bonded to 3 H and Al", "atoms_like_it_with_itself": 1, "bond_lengths_ang": {"H": [1.09, 1.1, 1.1], "Al": [1.96]}, "height_over_the_clean_face's_outermost_heavy_atom_ang": -0.3, "binding_energy_eV": {"r²SCAN": 287.27, "HSE06": 287.31, "PBEsol": 287.33}, "shifts": [{"from": "free AlMe2(OiPr)'s C bonded to 3 H and Al (the one at 289.62 eV in r²SCAN, 1.95 Å from its heavy neighbour)", "eV": {"r²SCAN": -2.35, "HSE06": -2.35, "PBEsol": -2.39}, "initial-state_part_in_r²SCAN_eV": -1.15, "final-state_part_in_r²SCAN_eV": -1.2}], "in_r²SCAN": {"bader_charge_without_and_with_the_hole_e": [-0.71, -1.37], "species'_gain_of_bader_electrons_with_the_hole": 0.11, "correction_for_the_hole's_images_already_included_eV": 2.81}}, {"line": "C 1s", "atom": "C5", "which_is": "C in AlMe2(OiPr), bonded to 3 H and Al", "atoms_like_it_with_itself": 1, "bond_lengths_ang": {"H": [1.09, 1.1, 1.1], "Al": [1.96]}, "height_over_the_clean_face's_outermost_heavy_atom_ang": -0.2, "binding_energy_eV": {"r²SCAN": 287.76, "HSE06": 287.8, "PBEsol": 287.82}, "shifts": [{"from": "free AlMe2(OiPr)'s C bonded to 3 H and Al", "eV": {"r²SCAN": -1.78, "HSE06": -1.77, "PBEsol": -1.81}, "initial-state_part_in_r²SCAN_eV": -0.53, "final-state_part_in_r²SCAN_eV": -1.25}], "in_r²SCAN": {"bader_charge_without_and_with_the_hole_e": [-0.73, -1.34], "species'_gain_of_bader_electrons_with_the_hole": 0.11, "correction_for_the_hole's_images_already_included_eV": 2.81}}, {"line": "C 1s", "atom": "C6", "which_is": "C in AlMe2(OiPr), bonded to 3 H and C", "atoms_like_it_with_itself": 2, "bond_lengths_ang": {"H": [1.09, 1.09, 1.09], "C": [1.52]}, "height_over_the_clean_face's_outermost_heavy_atom_ang": -0.5, "binding_energy_eV": {"r²SCAN": 289.22, "HSE06": 289.26, "PBEsol": 289.16}, "shifts": [{"from": "free AlMe2(OiPr)'s C bonded to 3 H and C", "eV": {"r²SCAN": -1.07, "HSE06": -1.04, "PBEsol": -1.16}, "initial-state_part_in_r²SCAN_eV": 0.16, "final-state_part_in_r²SCAN_eV": -1.23}], "in_r²SCAN": {"bader_charge_without_and_with_the_hole_e": [0.0, -1.09], "species'_gain_of_bader_electrons_with_the_hole": 0.11, "range_of_the_like_atoms'_initial-state_shifts_from_this_one_eV": [0.0, 0.09], "correction_for_the_hole's_images_already_included_eV": 2.78}}, {"line": "Hf 4f7/2", "atom": "Hf7", "which_is": "surface Hf bonded to 6 O, and to O of the species", "atoms_like_it_with_itself": 1, "bond_lengths_ang": {"O": [2.04, 2.06, 2.1, 2.19, 2.23, 2.24], "species O": [2.23]}, "height_over_the_clean_face's_outermost_heavy_atom_ang": -3.2, "binding_energy_eV": {"r²SCAN": 20.86, "HSE06": 20.85, "PBEsol": 20.48}, "shifts": [{"from": "the substrate's own line", "eV": {"r²SCAN": 0.33, "HSE06": 0.35, "PBEsol": 0.29}, "initial-state_part_in_r²SCAN_eV": 0.27, "final-state_part_in_r²SCAN_eV": 0.06}], "in_r²SCAN": {"bader_charge_without_and_with_the_hole_e": [2.65, 2.79], "correction_for_the_hole's_images_already_included_eV": 2.46}}, {"line": "O 1s", "atom": "O8", "which_is": "surface O bonded to 3 Hf, and to Al of the species", "atoms_like_it_with_itself": 1, "bond_lengths_ang": {"Hf": [2.17, 2.22, 2.23], "species Al": [1.86]}, "height_over_the_clean_face's_outermost_heavy_atom_ang": -2.9, "binding_energy_eV": {"r²SCAN": 535.22, "HSE06": 535.23, "PBEsol": 535.3}, "shifts": [{"from": "the substrate's own line", "eV": {"r²SCAN": 0.87, "HSE06": 0.88, "PBEsol": 0.79}, "initial-state_part_in_r²SCAN_eV": 0.62, "final-state_part_in_r²SCAN_eV": 0.25}], "in_r²SCAN": {"bader_charge_without_and_with_the_hole_e": [-1.46, -0.88], "correction_for_the_hole's_images_already_included_eV": 2.5}}], "agreement_of_the_functionals": {"shifts_whose_sign_they_agree_on": 9, "shifts_whose_sign_they_disagree_on": 0, "their_mean_span": "0.08 eV, or 6% of the shifts' mean size"}, "clean_face's_top_atoms'_binding_energies_in_r²SCAN_eV": ["O bonded to H and 2 Hf, 2.6 Å deep: 535.39", "O bonded to H and 2 Hf, 1.3 Å deep: 536.52", "Hf bonded to 6 O, 3.3 Å deep: 20.79", "O bonded to H and Hf, 1.5 Å deep: 535.20", "Hf bonded to 7 O, 3.3 Å deep: 20.74", "O bonded to 3 Hf, 3.4 Å deep: 534.43", "O bonded to 4 Hf, 3.5 Å deep: 533.94", "O bonded to 4 Hf, 3.2 Å deep: 534.44"], "structure": {"about": "In Å, with z along the outward normal. The atoms with lines are numbered, and the rest of the species and the slab's nearest atoms follow.", "cell_ang": [[11.045, 0.0, 0.0], [-0.301, 10.819, 0.0], [0.0, 0.0, 24.0]], "atoms": ["Al1 0.00 0.00 0.00", "O2 -1.38 1.16 -0.28", "C3 -1.85 2.29 0.47", "C4 -0.62 -1.67 0.83", "C5 1.57 0.71 0.94", "C6 -0.75 3.34 0.56", "Hf7 -2.25 0.24 -2.10", "O8 -0.09 -0.24 -1.84", "H 2.21 -0.15 1.17", "H 1.26 1.10 1.92", "H 2.17 1.49 0.46", "H 0.10 -2.48 0.70", "H -1.59 -2.04 0.51", "H -0.68 -1.50 1.91", "C -2.34 1.84 1.83", "H -1.14 4.27 0.97", "H -0.36 3.55 -0.44", "H 0.08 3.00 1.19", "H -2.68 2.72 -0.10", "H -3.11 1.07 1.73", "H -1.52 1.42 2.42", "H -2.75 2.69 2.40", "H 3.61 0.05 0.00", "O -3.20 -0.29 -3.82", "O -1.31 1.73 -3.16", "O -3.84 -0.16 -0.79", "Hf 0.30 -2.22 -2.65", "O -3.61 1.94 -2.26", "Hf 0.63 1.13 -3.42", "O -1.84 -1.92 -2.54", "O -3.41 -3.07 -0.58", "O 3.52 -7.16 -0.16", "H 6.42 -8.00 1.14", "O 6.15 -7.97 0.22", "O 1.61 -0.85 -3.66", "H -3.95 -1.12 -0.58", "H 2.84 -6.60 0.22", "O 1.93 -5.70 -1.59", "O 4.25 -0.07 -0.71", "O 2.44 1.30 -2.33", "H -3.96 -3.57 0.04", "O -1.58 -6.08 -2.59", "O -0.43 -3.94 -1.78", "Hf 0.35 -5.61 -2.82", "O 2.16 -2.14 -1.52", "O 0.80 3.21 -3.18"]}, "run_times": ["the ground state of a slab in VASP, in PBEsol and then r²SCAN and then HSE06, with its answer to a field (125 atoms): 2,391 s on 16 vCPUs (AMD EPYC).", "a core hole of a slab in VASP, in PBEsol and then r²SCAN and then HSE06, 8 runs (125 atoms): 1,298 to 1,835 s each on 16 vCPUs (AMD EPYC, Intel Xeon)."]}